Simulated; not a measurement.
{"formula": "Re", "space_group": "P6_3/mmc", "property": "a first look at the mean thermal expansion and, from orthorhombic up, each axis's", "method": {"name": "quasi-harmonic phonons in a learned potential, starting from the crystal as relaxed in r²SCAN", "program": "the learned potential PET-MAD", "settings": {"potential": "PET-MAD"}, "run_in": "PET-MAD", "by_quantity": ["bulk modulus: PET-MAD, Reuss's bound at 300 K, on a structure that the potential relaxed and DFT didn't", "Grüneisen parameter: PET-MAD, quasi-harmonic to first order, on a structure that the potential relaxed and DFT didn't, at 300 K", "heat capacity: PET-MAD, quasi-harmonic to first order, at constant pressure, on a structure that the potential relaxed and DFT didn't, at 300 K", "linear thermal expansion: PET-MAD, quasi-harmonic to first order, on a structure that the potential relaxed and DFT didn't, at 300 K; a mean over directions", "mean linear thermal expansion: PET-MAD, quasi-harmonic to first order, on a structure that the potential relaxed and DFT didn't; a mean over directions"], "in_general": "The potential, not DFT, relaxes the crystal, whose phonons are calculated with it pulled and pushed. Grüneisen's relation gives the expansion, at the volume of 0 K. A potential's phonons can change erratically with strain. Which axis expands most is often wrong. The potential gives the forces and stresses. Our own scripts relax the crystal and take its compliance and force constants by finite differences, phonopy interpolates those, and the scripts sum over the modes.", "caveats": ["This first-order formula was chosen here over the full quasi-harmonic one because it matched measured expansions better, and this crystal may have been among those compared."]}, "notes": ["Thermal expansion, quasi-harmonic to first order, in the learned potential PET-MAD, which learned r²SCAN. The potential itself relaxed the crystal, to 14.73 Å³ per atom, and every value here is for that structure, which DFT didn't relax. The phonons are on a dense mesh, with the crystal pulled and pushed a little. The axes are those of its cell in P6_3/mmc, with a = 2.76 and c = 4.47 Å. The values along them are very unsure: the length of our pulls alone can part two equivalent directions by 10 × 10⁻⁶/K, as it did when hcp Zr was treated as orthorhombic. It leaves out electrons, spins, defects, melting and other changes of phase, and any anharmonicity beyond the modes' shift with strain."], "values": {"mean_linear_thermal_expansion_at_300_K_by_a_learned_potential_in_10⁻⁶/K": 4.4, "mean_linear_thermal_expansion_from_300_to_1000_K_by_a_learned_potential_in_10⁻⁶/K": 4.5, "mean_Grüneisen_parameter_at_300_K_by_a_learned_potential": 1.18, "thermal_pressure_coefficient_at_300_K_by_a_learned_potential_in_MPa/K": 3.25, "Reuss_bulk_modulus_at_300_K_by_a_learned_potential_in_GPa": "242.0 (and 245.5 at 0 K without vibrations)", "heat_capacity_at_constant_pressure_at_300_K_by_a_learned_potential_in_J/(K·mol_of_atoms)": 24.5, "thermal_expansion_along_a_at_300_K_by_a_learned_potential_in_10⁻⁶/K": 9.6, "thermal_expansion_along_b_at_300_K_by_a_learned_potential_in_10⁻⁶/K": 9.6, "thermal_expansion_along_c_at_300_K_by_a_learned_potential_in_10⁻⁶/K": -6.0}, "structure": {"cell": {"a": 2.758, "c": 4.462}, "sites": [["Re", "2c", "1/3", "2/3", 0.25]], "relaxed_in": "r²SCAN", "starting_structure": "a measured one from the Crystallography Open Database"}, "notes_on_the_results": {"notes": ["At 300 K the mean linear coefficient is 4.4 × 10⁻⁶/K: 9.6 across c and −6.0 along c. The mean coefficient is 3.6 at 100 K, 4.3 at 200 K, 4.5 at 400 K, 4.5 at 500 K, 4.5 at 700 K, 4.5 at 1000 K and 4.5 at 1300 K, and averages 4.5 from 300 to 1000 K. The modes and the stiffness are kept as at 0 K, so a real crystal's coefficient usually rises further when hot.", "At 300 K the coefficient is the mean Grüneisen parameter, 1.18, times the heat capacity, 2.74 J/(K cm³), over three times the bulk modulus, 244.6 GPa by Reuss's bound, all at the volume that zero-point motion gives at 0 K. The first two multiply to the thermal pressure coefficient, by which the pressure rises at fixed volume: 3.25 MPa/K.", "The lowest third of the modes, at 71 cm⁻¹ on average, have a Grüneisen parameter of 1.05, and add 1.3 × 10⁻⁶/K to the mean coefficient. For the middle third (104 cm⁻¹) those are 1.06 and 1.3, and for the highest (146 cm⁻¹) 1.44 and 1.8.", "If the cell were held, the thermal pressure would grow by 4.75 across c and 0.22 along c, in MPa/K. The compliances that turn that into strain, at the volume of 0 K, are S₁₁ + S₁₂ = 2.06, S₁₃ = −0.69 and S₃₃ = 2.74 per TPa.", "Zero-point motion changes the static crystal's volume by +0.11%, and warming to 300 K by a further +0.31%. That takes the bulk modulus from the static crystal's 245.5 GPa to 242.0. The heat capacity at 300 K is 24.4 J/(K·mol of atoms) at constant volume, and 24.5 at constant pressure."], "on_the_method": {"caveats": ["The phonons are on a dense mesh, with the crystal pulled and pushed a little. The axes are those of its cell in P6_3/mmc, with a = 2.76 and c = 4.47 Å. The values along them are very unsure: the length of our pulls alone can part two equivalent directions by 10 × 10⁻⁶/K, as it did when hcp Zr was treated as orthorhombic. It leaves out electrons, spins, defects, melting and other changes of phase, and any anharmonicity beyond the modes' shift with strain."]}}, "run_times": {"this_calculation": ["The learned potential PET-MAD, relaxation (2 atoms): 13 s on 4 vCPUs (AMD EPYC).", "The learned potential PET-MAD, relaxation, and quasi-harmonic phonons in supercells (2-atom unit cell): 42 s on 4 vCPUs (AMD EPYC).", "Together these used 3.7 vCPU-minutes."]}}